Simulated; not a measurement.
{"formula": "MoTe2", "space_group": "P6_3/mmc", "property": "point defect", "of": {"defect": "Te vacancy"}, "method": {"name": "DD-RSH-CAM supercell at one k-point, with the atoms relaxed from where r²SCAN+rVV10 left them after a search in PBEsol, and corrected for its size, with r²SCAN+rVV10's changes of energy in a larger supercell of 114 atoms", "program": "VASP 6.6.1, with our DFT code for the band gap and the permittivities, and pydefect 0.10.1 for the correction", "known_error": "Seven anion vacancies' levels were 0.2 eV from measured ones on average; those tests had no larger supercell and no relaxation in the hybrid."}, "notes": ["Charges from +2 to −2 were calculated, in a supercell of 54 atoms whose images lie 10.6 Å apart. There, at one mean-value k-point, away from Γ, VASP relaxed twelve defect structures with PBEsol, and then, with r²SCAN+rVV10, the best at each charge that the defect held. A relaxation stops, often at its first step in the second functional, once it is predicted to gain under 4 meV more in the first or 8 meV in the second, and that gain is counted. One that runs out of steps may have up to 50 meV left. The size correction (after Kumagai and Oba) uses a static permittivity of 9 to 20 by axis.", "The remaining notes are on the crystal's structure and ground state.", "Without spin–orbit coupling, a narrow gap in r²SCAN+rVV10 of a compound of Sb, Te, Hg or Tl can be too wide as well as too narrow."], "values": {"host_band_gap_eV": 1.14, "stable_charges": [0, -1], "transition_levels": [{"charges": "0/-1", "above_valence_band_eV": 0.45, "below_conduction_band_eV": 0.69}], "capture_of_a_carrier": {"charge_before": 0, "captures": "electron", "zero_phonon_line_eV": 0.69, "relaxation_energy_eV": 0.14, "mean_phonon_energy_meV": 15, "huang_rhys_factor": 9.4, "classical_barrier_to_nonradiative_capture_eV": 0.56, "emission_peak_if_radiative_eV": 0.56, "emission_width_at_300_K_eV": 0.2}}, "structure": {"cell": {"a": 3.542, "c": 14.18}, "sites": [["Mo", "2c", "1/3", "2/3", 0.25], ["Te", "4f", "1/3", "2/3", 0.6234]], "relaxed_in": "r²SCAN+rVV10", "starting_structure": "a measured one from the Crystallography Open Database"}, "ground_state": {"method": "r²SCAN+rVV10", "program": "our DFT code", "energy_above_hull_meV_per_atom": 0, "magnetic_order": "none"}, "notes_on_the_results": {"notes": ["VASP then relaxed the perfect cell and three of the defect's structures in DD-RSH-CAM, on the same lattice but without dispersion forces. The perfect cell's atoms moved by up to 0.02 Å, which gained 0.12 eV, and the defect's structures were given the same moves beforehand. The valence-band top is the perfect cell's highest level, moved by r²SCAN's step from its k-point to the true top. The gap of 1.14 eV is DD-RSH-CAM's by our DFT code on r²SCAN's structure, plus the 0.01 eV by which relaxing widened it at the cell's k-point. These values leave out spin–orbit coupling, which narrows the ground state's gap by 0.02 eV. DD-RSH-CAM's share of exact exchange falls from 100% at short range to 6% at long range, which is the inverse of the crystal's electronic permittivity, and is half way between at 0.4 Å. Where a band edge is made of d levels whose shell isn't full, DD-RSH-CAM's gap can be far too wide: by 1 to 3 eV in the monoxides from MnO to NiO (Liu et al., 2020, J. Phys.: Condens. Matter 32, 015502). In our tests it is 0.7 eV too wide in TiO₂, whose shell is empty, and in LiCoO₂, whose cobalt has no moment, it is 6.5 eV where HSE06 gives 4.2.", "With r²SCAN+rVV10, VASP also relaxed the states that are stable or nearly so in a larger supercell, of 114 atoms whose images lie 15.4 Å apart, and corrected them likewise. That changed their energies by −0.14 eV at 0 and −0.13 eV at −1. DD-RSH-CAM wasn't run in that cell, and its energies at those charges are given the same changes.", "As the Fermi level rises through the gap, the defect's charge goes from 0 to −1. (0/−1) lies 0.45 eV above the valence-band top and 0.69 eV below the conduction-band bottom. No positive state was found to be stable in the gap.", "Counting from the valence-band top, the study from r²SCAN+rVV10's energies, in HSE06's gap of 1.2 eV, has (0/−1) at 0.85 eV. That puts (0/−1) 0.33 eV below HSE06's conduction-band bottom.", "At a charge of 0, its 3 nearest Mo (at first 2.71 Å away) move about 0.05 Å inwards. At a charge of −1, with one unpaired electron and 75% of the atoms' spin on four Mo, its 3 nearest Mo (at first 2.71 Å away) move about 0.05 Å outwards.", "The defect's own relaxation in DD-RSH-CAM gained 0.00 eV at 0, 0.07 eV at −1 and 0.01 eV at −2.", "At a charge of 0 the defect can capture an electron from the conduction-band bottom, which frees 0.69 eV. The atoms then move, by 3.3 amu^½ Å in mass-weighted distance, and give 0.14 eV to phonons, so the emission peaks at 0.56 eV. By the forces that set off that motion, the phonons' mean energy is 15 meV, and so the Huang–Rhys factor is 9.4. That makes the band 0.11 eV wide at half its height in the cold, and 0.20 eV at 300 K. The two states' parabolas cross 0.56 eV up, which is the classical barrier to capture without light. Any error in DD-RSH-CAM's gap passes into these energies. Stiff modes rule the phonons' mean energy, so the Huang–Rhys factor is a lower bound. This hybrid's light wasn't checked against measurement."]}, "run_times": {"this_property": ["Our DFT code, r²SCAN DFPT permittivity and Born charges with their ground state (6 atoms, 243 k-points, 243-point k-mesh for the density and further k-points of its own for the field's response): 26 s on 4 vCPUs (Intel Xeon 6975P-C).", "Our DFT code, RPA@r²SCAN dielectric matrix at one q-point with its ground state (6 atoms, 9 k-points, 643 empty bands, 150 eV screening cutoff): 11 s on 16 vCPUs (AMD EPYC).", "Our DFT code, DD-RSH-CAM single point, 2 runs (6 atoms, 128 k-points): 24 s each on 16 vCPUs.", "Our DFT code, DD-RSH-CAM's screened stand-in single point with band energies (6 atoms, 128 k-points, bands at 3 k-points): 55 s on 16 vCPUs (AMD EPYC).", "Our DFT code, r²SCAN single point, 2 runs (6 atoms): 9 s (363 k-points) and 11 s (98 k-points) on 4 vCPUs.", "Our DFT code, r²SCAN single point with band energies, 3 runs (6 atoms): from 5 s (243 k-points, bands at 14 k-points) to 10 s (243 k-points, bands at 91 k-points) on 4 vCPUs, summing to 21 s.", "Our DFT code, HSE06 single point with band energies (6 atoms, 128 k-points, bands at 3 k-points): 39 s on 16 vCPUs (AMD EPYC).", "Our DFT code, HSE06 single point (6 atoms, 128 k-points): 21 s on 16 vCPUs (AMD EPYC).", "Our DFT code, r²SCAN DFPT Γ-point phonons, permittivity and Born charges with their ground state (6 atoms, 243 k-points, 243-point k-mesh for the density and further k-points of its own for the field's response): 24 s on 16 vCPUs (AMD EPYC).", "pydefect, finite-size charge corrections, 16 runs: 2 to 3 s each on 4 vCPUs, summing to 35 s.", "Its runs, timed or not, include those on the perfect crystal, and the semilocal search for the defect's structures."]}}